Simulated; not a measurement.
{"series": "Ions by the loss of NEtMe from Zn(NEtMe)X, in the gas", "what_changes": "the ligand X", "about": "These values are gathered from the members' own records, and the series may have further members that aren't given here. A pair of members is compared in the methods that have both. The methods disagree on it if two put it in opposite orders, each by more than any stated margin, and it's otherwise too close to tell if one is within that margin. Signs are counted likewise. A percentage is null where the mean size is within the margin. Agreement between methods doesn't show that they're right.", "quantities": [{"quantity": "the threshold at 0 K of dissociative attachment, with the electron on what is lost, in eV", "methods_and_checks": ["A threshold is the least energy that an electron has to bring for the parts at rest, with no barrier or resonance calculated, and a negative one means that the step gives out energy. Single points in PySCF, in a triple-zeta basis with diffuse functions (quadruple zeta for CCSD(T)), on ωB97X-D3(BJ) structures, with a shared spin–orbit shift and, unless the value is vertical, zero-point energy. A member may never have been made. Each ion has the lowest form that any start reached. Other isomers weren't searched for, and may lie lower. Thresholds of attachment aren't checked against measurements."], "members": [{"member": "e⁻ + ZnH(NEtMe) → ZnH + NEtMe⁻ (X = H)", "ωB97M-V": 2.41, "PBE0-D3(BJ)": 2.34, "r²SCAN-D4": 2.3, "B2GP-PLYP-D3(BJ)": 2.47, "CCSD(T)": 2.64}, {"member": "e⁻ + ZnMe(NEtMe) → ZnMe + NEtMe⁻ (X = Me)", "ωB97M-V": 2.43, "PBE0-D3(BJ)": 2.35, "r²SCAN-D4": 2.3, "B2GP-PLYP-D3(BJ)": 2.45, "CCSD(T)": 2.63}, {"member": "e⁻ + ZnEt(NEtMe) → ZnEt + NEtMe⁻ (X = Et)", "ωB97M-V": 2.38, "PBE0-D3(BJ)": 2.3, "r²SCAN-D4": 2.24, "B2GP-PLYP-D3(BJ)": 2.39}, {"member": "e⁻ + ZnCl(NEtMe) → ZnCl + NEtMe⁻ (X = Cl)", "ωB97M-V": 2.31, "PBE0-D3(BJ)": 2.24, "r²SCAN-D4": 2.19, "B2GP-PLYP-D3(BJ)": 2.34, "CCSD(T)": 2.54}, {"member": "e⁻ + Zn(NEtMe)2 → Zn(NEtMe) + NEtMe⁻ (X = NEtMe, ethylmethylamido)", "ωB97M-V": 2.49, "PBE0-D3(BJ)": 2.41, "r²SCAN-D4": 2.33, "B2GP-PLYP-D3(BJ)": 2.5}], "agreement": {"margin": 0.05, "all methods": {"on_each_member's_sign": {"agree": 5, "disagree": 0}, "on_each_pair's_order": {"agree": 4, "disagree": 0, "too_close_to_tell": 6}}, "PBE0-D3(BJ) against ωB97M-V": {"on_each_member's_sign": {"agree": 5, "disagree": 0}, "on_each_pair's_order": {"agree": 7, "disagree": 0, "too_close_to_tell": 3}, "mean_difference": -0.076, "mean_absolute_difference_as_percent_of_the_mean_size": 3.2, "mean_absolute_difference_in_changes_between_members_as_percent_of_their_mean_size": 7.3}, "r²SCAN-D4 against ωB97M-V": {"on_each_member's_sign": {"agree": 5, "disagree": 0}, "on_each_pair's_order": {"agree": 4, "disagree": 0, "too_close_to_tell": 6}, "mean_difference": -0.132, "mean_absolute_difference_as_percent_of_the_mean_size": 5.5, "mean_absolute_difference_in_changes_between_members_as_percent_of_their_mean_size": 29.3}, "B2GP-PLYP-D3(BJ) against ωB97M-V": {"on_each_member's_sign": {"agree": 5, "disagree": 0}, "on_each_pair's_order": {"agree": 4, "disagree": 0, "too_close_to_tell": 6}, "mean_difference": 0.026, "mean_absolute_difference_as_percent_of_the_mean_size": 1.1, "mean_absolute_difference_in_changes_between_members_as_percent_of_their_mean_size": 29.3}, "CCSD(T) against ωB97M-V": {"on_each_member's_sign": {"agree": 3, "disagree": 0}, "on_each_pair's_order": {"agree": 2, "disagree": 0, "too_close_to_tell": 1}, "mean_difference": 0.22, "mean_absolute_difference_as_percent_of_the_mean_size": 9.2, "mean_absolute_difference_in_changes_between_members_as_percent_of_their_mean_size": 25.0}}}, {"quantity": "the threshold at 0 K of dissociative ionisation, in eV", "methods_and_checks": ["A threshold is the least energy that an electron has to bring for the parts at rest, with no barrier or resonance calculated, and a negative one means that the step gives out energy. Single points in PySCF, in a triple-zeta basis with diffuse functions (quadruple zeta for CCSD(T)), on ωB97X-D3(BJ) structures, with a shared spin–orbit shift and, unless the value is vertical, zero-point energy. A member may never have been made. Each ion has the lowest form that any start reached. Other isomers weren't searched for, and may lie lower. The check that follows covers only the members that are marked as within it. On 16 measured thresholds of dissociative ionisation (of halomethanes, three hydrides and three carbonyls), ωB97M-V is off by a mean of 0.25 eV (2.1%), which passes the limit of 3% that was set beforehand, as do its trends."], "members": [{"member": "e⁻ + ZnH(NEtMe) → ZnH⁺ + NEtMe + 2 e⁻ (X = H)", "ωB97M-V": 10.8, "PBE0-D3(BJ)": 10.76, "r²SCAN-D4": 10.91, "B2GP-PLYP-D3(BJ)": 10.91, "CCSD(T)": 11.08}, {"member": "e⁻ + ZnMe(NEtMe) → ZnMe⁺ + NEtMe + 2 e⁻ (X = Me)", "ωB97M-V": 10.24, "PBE0-D3(BJ)": 10.15, "r²SCAN-D4": 10.25, "B2GP-PLYP-D3(BJ)": 10.26, "CCSD(T)": 10.49}, {"member": "e⁻ + ZnEt(NEtMe) → ZnEt⁺ + NEtMe + 2 e⁻ (X = Et)", "ωB97M-V": 9.92, "PBE0-D3(BJ)": 9.77, "r²SCAN-D4": 9.84, "B2GP-PLYP-D3(BJ)": 9.9}, {"member": "e⁻ + ZnCl(NEtMe) → ZnCl⁺ + NEtMe + 2 e⁻ (X = Cl)", "ωB97M-V": 11.75, "PBE0-D3(BJ)": 11.7, "r²SCAN-D4": 11.82, "B2GP-PLYP-D3(BJ)": 11.83, "CCSD(T)": 12.03}, {"member": "e⁻ + Zn(NEtMe)2 → Zn(NEtMe)⁺ + NEtMe + 2 e⁻ (X = NEtMe, ethylmethylamido)", "note": "In ωB97M-V the form found of Zn(NEtMe)⁺ lies 1.65 eV above Zn and NEtMe⁺ (rearranged), so it's at best metastable, and a loose complex of those would be lower.", "ωB97M-V": 10.23, "PBE0-D3(BJ)": 9.94, "r²SCAN-D4": 9.89, "B2GP-PLYP-D3(BJ)": 10.24}], "agreement": {"margin": 0.05, "all methods": {"on_each_member's_sign": {"agree": 5, "disagree": 0}, "on_each_pair's_order": {"agree": 8, "disagree": 0, "too_close_to_tell": 2}}, "PBE0-D3(BJ) against ωB97M-V": {"on_each_member's_sign": {"agree": 5, "disagree": 0}, "on_each_pair's_order": {"agree": 9, "disagree": 0, "too_close_to_tell": 1}, "mean_difference": -0.124, "mean_absolute_difference_as_percent_of_the_mean_size": 1.2, "mean_absolute_difference_in_changes_between_members_as_percent_of_their_mean_size": 14.2}, "r²SCAN-D4 against ωB97M-V": {"on_each_member's_sign": {"agree": 5, "disagree": 0}, "on_each_pair's_order": {"agree": 8, "disagree": 0, "too_close_to_tell": 2}, "mean_difference": -0.046, "mean_absolute_difference_as_percent_of_the_mean_size": 1.2, "mean_absolute_difference_in_changes_between_members_as_percent_of_their_mean_size": 24.8}, "B2GP-PLYP-D3(BJ) against ωB97M-V": {"on_each_member's_sign": {"agree": 5, "disagree": 0}, "on_each_pair's_order": {"agree": 9, "disagree": 0, "too_close_to_tell": 1}, "mean_difference": 0.04, "mean_absolute_difference_as_percent_of_the_mean_size": 0.5, "mean_absolute_difference_in_changes_between_members_as_percent_of_their_mean_size": 7.8}, "CCSD(T) against ωB97M-V": {"on_each_member's_sign": {"agree": 3, "disagree": 0}, "on_each_pair's_order": {"agree": 3, "disagree": 0}, "mean_difference": 0.27, "mean_absolute_difference_as_percent_of_the_mean_size": 2.5, "mean_absolute_difference_in_changes_between_members_as_percent_of_their_mean_size": 2.0}}}, {"quantity": "the threshold at 0 K of dissociative attachment, with the electron on what remains, in eV", "methods_and_checks": ["A threshold is the least energy that an electron has to bring for the parts at rest, with no barrier or resonance calculated, and a negative one means that the step gives out energy. Single points in PySCF, in a triple-zeta basis with diffuse functions (quadruple zeta for CCSD(T)), on ωB97X-D3(BJ) structures, with a shared spin–orbit shift and, unless the value is vertical, zero-point energy. A member may never have been made. Each ion has the lowest form that any start reached. Other isomers weren't searched for, and may lie lower. Thresholds of attachment aren't checked against measurements."], "members": [{"member": "e⁻ + ZnH(NEtMe) → ZnH⁻ + NEtMe (X = H)", "ωB97M-V": 2.16, "PBE0-D3(BJ)": 2.07, "r²SCAN-D4": 2.06, "B2GP-PLYP-D3(BJ)": 2.32, "CCSD(T)": 2.41}, {"member": "e⁻ + ZnMe(NEtMe) → ZnMe⁻ + NEtMe (X = Me)", "ωB97M-V": 2.18, "PBE0-D3(BJ)": 2.1, "r²SCAN-D4": 2.08, "B2GP-PLYP-D3(BJ)": 2.26, "CCSD(T)": 2.4}, {"member": "e⁻ + ZnEt(NEtMe) → ZnEt⁻ + NEtMe (X = Et)", "ωB97M-V": 2.17, "PBE0-D3(BJ)": 2.09, "r²SCAN-D4": 2.07, "B2GP-PLYP-D3(BJ)": 2.24}, {"member": "e⁻ + ZnCl(NEtMe) → ZnCl⁻ + NEtMe (X = Cl)", "ωB97M-V": 0.72, "PBE0-D3(BJ)": 0.67, "r²SCAN-D4": 0.65, "B2GP-PLYP-D3(BJ)": 0.81, "CCSD(T)": 1.02}, {"member": "e⁻ + Zn(NEtMe)2 → Zn(NEtMe)⁻ + NEtMe (X = NEtMe, ethylmethylamido)", "ωB97M-V": 1.67, "PBE0-D3(BJ)": 1.6, "r²SCAN-D4": 1.52, "B2GP-PLYP-D3(BJ)": 1.76}], "agreement": {"margin": 0.05, "all methods": {"on_each_member's_sign": {"agree": 5, "disagree": 0}, "on_each_pair's_order": {"agree": 7, "disagree": 0, "too_close_to_tell": 3}}, "PBE0-D3(BJ) against ωB97M-V": {"on_each_member's_sign": {"agree": 5, "disagree": 0}, "on_each_pair's_order": {"agree": 7, "disagree": 0, "too_close_to_tell": 3}, "mean_difference": -0.074, "mean_absolute_difference_as_percent_of_the_mean_size": 4.2, "mean_absolute_difference_in_changes_between_members_as_percent_of_their_mean_size": 2.6}, "r²SCAN-D4 against ωB97M-V": {"on_each_member's_sign": {"agree": 5, "disagree": 0}, "on_each_pair's_order": {"agree": 7, "disagree": 0, "too_close_to_tell": 3}, "mean_difference": -0.104, "mean_absolute_difference_as_percent_of_the_mean_size": 5.8, "mean_absolute_difference_in_changes_between_members_as_percent_of_their_mean_size": 4.7}, "B2GP-PLYP-D3(BJ) against ωB97M-V": {"on_each_member's_sign": {"agree": 5, "disagree": 0}, "on_each_pair's_order": {"agree": 7, "disagree": 0, "too_close_to_tell": 3}, "mean_difference": 0.098, "mean_absolute_difference_as_percent_of_the_mean_size": 5.5, "mean_absolute_difference_in_changes_between_members_as_percent_of_their_mean_size": 5.6}, "CCSD(T) against ωB97M-V": {"on_each_member's_sign": {"agree": 3, "disagree": 0}, "on_each_pair's_order": {"agree": 2, "disagree": 0, "too_close_to_tell": 1}, "mean_difference": 0.257, "mean_absolute_difference_as_percent_of_the_mean_size": 15.2, "mean_absolute_difference_in_changes_between_members_as_percent_of_their_mean_size": 5.5}}}]}